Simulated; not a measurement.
{"formula": "Ag6Au5Sb", "space_group": "C2/m", "property": "Mössbauer parameters", "of": {"nucleus": "121Sb"}, "method": {"name": "r²SCAN", "program": "dft", "known_error": "In our tests its isomer shifts missed 16 measured ones by 0.5 mm/s on average, and its quadrupole couplings missed 83 measured ones of various elements, three of them Sb's, by 10% in the median."}, "notes": ["The parameters are for atoms at rest. Velocities are for the γ ray of 37.13 keV. The coupling is eQVzz, for the ground level's tabulated quadrupole moment Q of −543 mb (Stone, IAEA, INDC(NDS)-0833, 2021).", "The isomer shift is against InSb, from the density at the nucleus by a straight line that is fitted to the measured shifts of 16 sites. In our tests that line put InSb itself at +0.47 mm/s, and not at zero. How well it ranks similar crystals hasn't been tested.", "Spin–orbit coupling is left out, which can move the gradients at and beside Au and Sb. In our tests it moved some heavy elements' by next to nothing, and Bi's in Bi₂Se₃ by over half."], "structure": {"cell": {"a": 5.119, "b": 8.829, "c": 9.713, "beta": 99.91}, "sites": [["Ag", "4i", 0.2483, 0, 0.7558], ["Ag", "8j", 0.2467, 0.1681, 0.2444], ["Au", "2a", 0, 0, 0], ["Au", "4g", 0, 0.3331, 0], ["Au", "4h", 0, 0.1668, 0.5], ["Sb", "2d", 0, 0.5, 0.5]], "relaxed_in": "r²SCAN", "starting_structure": "a calculated one from the Alexandria database"}, "values": {"sites": {"Sb": {"isomer_shift_mm_per_s": -2.56, "quadrupole_coupling_mm_per_s": 6.94, "Vzz_1e21_V_per_m2": -15.8, "asymmetry": 0.04, "Vzz_axis": "at 90° to its shortest bond (to Au)"}}}, "ground_state": {"method": "r²SCAN", "program": "dft", "energy_above_hull_meV_per_atom": 64, "magnetic_order": "none"}, "notes_on_the_results": {"notes": ["By Löwdin's projections, Sb's valence shell holds 1.85 s and 3.67 p electrons, of which the p orbital along the axis of Vzz holds 1.33 electrons, and the two across it 1.17 each on average. These counts move charge from anions to cations, so they compare only between sites with like neighbours, and to about 0.03 electron. In our tests an imbalance of under 0.2 electron followed the gradient poorly. In a few test crystals an s electron was worth about −19 mm/s of shift, and a p electron +1."]}, "run_times": {"this_property": ["r²SCAN single point with electric field gradients, 2 runs (12 atoms): 25 s (432 k-points) and 54 s (1,014 k-points) on 16 vCPUs (Intel Xeon).", "r²SCAN single point (12 atoms, 432 k-points): 35 s on 16 vCPUs (Intel Xeon).", "Together these used 30 vCPU-minutes."]}}